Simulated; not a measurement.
{"formula": "Sr2(NO3)(OH)3", "space_group": "P-62m", "property": "piezoelectric response", "method": {"name": "r²SCAN, from the Berry phases and stresses of strained cells, the Born charges and the vibrations at Γ, at 0 K", "program": "dft", "known_error": "In our tests of r²SCAN on three crystals like wurtzite, d₃₃ was 2 to 20% from the measured one, and a soft crystal's coefficients, or those whose electrons' and atoms' parts largely cancel, can be much further off."}, "notes": ["The H nuclei's zero-point motion is left out, and can change the response greatly where a hydrogen bond is short or a group of atoms turns easily.", "The coefficients are the independent ones of one domain, in Voigt's notation, with x along a and y in the plane of a and b. e is for a held strain, and d for a free crystal. Both change sign in the inverted crystal.", "The remaining notes are on the crystal's structure and ground state.", "The gap in r²SCAN is typically 20 to 30% too narrow, by our tests."], "structure": {"cell": {"a": 6.596, "c": 3.555}, "sites": [["Sr", "2c", "1/3", "2/3", 0], ["N", "1a", 0, 0, 0], ["H", "3g", 0.3082, 0, 0.5], ["O", "3f", 0.8102, 0, 0], ["O", "3g", 0.4543, 0, 0.5]], "relaxed_in": "r²SCAN", "starting_structure": "a measured one from the Crystallography Open Database"}, "values": {"largest_longitudinal_e_C_per_m2": 0.24, "largest_longitudinal_d_pC_per_N": 5.4, "largest_shear_d_pC_per_N": 10.8, "size_of_hydrostatic_d_pC_per_N": 0.0, "largest_longitudinal_g_mV_m_per_N": 75.2, "largest_thickness_coupling_k2_percent": 0.9, "largest_shear_thickness_coupling_k2_percent": null, "largest_clamped_film_e31f_C_per_m2": 0.38, "largest_harvesting_figure_GPa": 2.0, "e_C_per_m2": {"e11": -0.24}, "d_pC_per_N": {"d11": -5.4}, "elastic_constants_GPa": {"C11": 98.3, "C12": 52.7, "C13": 32.3, "C33": 116, "C44": 11.3}}, "ground_state": {"method": "r²SCAN", "program": "dft", "energy_above_hull_meV_per_atom": 0, "magnetic_order": "none"}, "notes_on_the_results": {"notes": ["The longitudinal e is largest in size along a, at −0.24 C/m². Of that, +0.12 comes from the electrons with the atoms held, and −0.36 from the atoms' shifts, to which the vibration at 123 cm⁻¹ (46% O, 41% Sr and 11% N, by kinetic energy) gives −0.40.", "A plate's most nearly longitudinal thickness vibration has a coupling k² of up to 0.9%, with the plate's normal along a. Along it, the static permittivity with the cell held is 7.8, and the stiffness against stretching is 98 GPa. A shear thickness vibration's k² is too unsure to count as a result, since a small error in the forces would change it by more than a quarter.", "In a film that its substrate holds in the plane, the transverse coefficient e₃₁,f, which is the charge on its faces for a stretch in the plane, is up to 0.38 C/m² in size, with the film's normal along a. With that normal, e₃₁,f is +0.38 C/m² for a stretch along (x, y, z) = (0.00, 1.00, 0.00), against +0.08 for one across that. Of the +0.38, −0.18 comes from the electrons with the atoms held, and +0.56 from the atoms' shifts, to which the vibration at 123 cm⁻¹ (46% O, 41% Sr and 11% N, by kinetic energy) gives +0.61. The harvesting figure e₃₁,f²/ε is up to 2.0 GPa, with the normal along a, where the film's relative permittivity is 7.8.", "In size, the largest longitudinal d is 5.4 pC/N, along a. The largest voltage coefficient g of a plate with electrodes on its faces, which is d over the free crystal's permittivity, both along its normal, is 75.2 mV m/N, along a. The largest shear coefficient of any cut is 10.8 pC/N in size, with the field along the lattice's [1 −1 0], and the shear in a plane that contains the field. The crystal isn't polar, so an equal pressure on all sides gives no polarisation.", "Those oversensitive figures came out as follows: the shear k² 3.7%."]}, "run_times": {"this_property": ["r²SCAN DFPT Γ-point phonons, permittivity and Born charges with their ground state (12 atoms, 112 k-points, further k-points of its own for the field's response): 17 s on 16 vCPUs (AMD EPYC).", "r²SCAN single point with Berry-phase polarisation, 5 runs (12 atoms, 112 k-points): 7 to 10 s each on 4 vCPUs (AMD EPYC), summing to 41 s.", "Together these used 7.3 vCPU-minutes."]}}